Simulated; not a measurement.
{"formula": "Zr3CoNiPdAl3", "space_group": "P-6", "property": "orbital make-up of the electronic states", "method": {"name": "r²SCAN, with Löwdin's projections of the states", "program": "our DFT code", "known_error": "In our tests on 61 crystals, our DFT code and VASP agreed within 0.05 eV on a centre and 1 point on a share nine times in ten, but another choice of orbitals often changes a share by 10 to 60% of itself, and typically moves a centre by 0.1 eV, or by 0.3 for an early metal's d and 0.7 for a metal's p."}, "notes": ["Our DFT code projects the states on free atoms' orbitals, made orthogonal by Löwdin's method, and our own script averages over energy, so counts and shares are approximate.", "A shell's centre is the mean energy of the middle 80% of its filled states, over all its element's atoms, and its marks are the means around their 10% and 90% points. Its count includes its share of the bonds, so a formally empty shell has one too.", "Energies are from the Fermi level, and states are counted down to −12 eV, or −17 for Zr 4d and Al 3p. A shell may have gaps between its marks, so its centre is a mean and needn't be a level. Weight in a distant band can pull a mark far out, and the centre too.", "Densities of states are of both spins, and are converged to about 5%, except beside narrow peaks and in dips. Those at the Fermi level are averaged over about 0.1 eV, so beside a steep edge they take in its tail.", "The rest of the states lies in shells that aren't named, such as most elements' outer s, or in no orbital, as between the atoms. Most metals' empty p shells aren't projected on, so their neighbours' counts and shares take in part of that weight.", "The remaining notes are on the crystal's structure and ground state.", "r²SCAN can give a metal moments that are too large, or that the real one lacks, and can choose the wrong order."], "caution": "The crystal's structure or ground state is in some doubt; see the notes after the results.", "structure": {"cell": {"a": 7.071, "c": 3.405}, "sites": [["Zr", "3j", 0.3138, 0.0627, 0], ["Co", "1b", 0, 0, 0.5], ["Ni", "1c", "1/3", "2/3", 0], ["Pd", "1f", "2/3", "1/3", 0.5], ["Al", "3k", 0.0846, 0.6632, 0.5]], "relaxed_in": "r²SCAN", "starting_structure": "a calculated one from the Open Quantum Materials Database"}, "values": {"filled_shells": {"Zr 4d": {"electrons_per_atom": 3.1, "centre_eV": -2.28, "lower_mark_eV": -5.0, "upper_mark_eV": -0.4}, "Co 3d": {"electrons_per_atom": 7.8, "centre_eV": -2.03, "lower_mark_eV": -3.1, "upper_mark_eV": -0.9}, "Ni 3d": {"electrons_per_atom": 8.9, "centre_eV": -2.24, "lower_mark_eV": -3.4, "upper_mark_eV": -1.1}, "Pd 4d": {"electrons_per_atom": 9.2, "centre_eV": -3.9, "lower_mark_eV": -4.8, "upper_mark_eV": -2.4}, "Al 3p": {"electrons_per_atom": 2.4, "centre_eV": -2.83, "lower_mark_eV": -6.0, "upper_mark_eV": -0.5}}, "states_at_the_fermi_level_per_eV_per_atom": 0.4, "mean_states_per_eV_per_atom_in_ranges_from_the_fermi_level": {"−1.5 to 0 eV": 0.74, "−0.3 to 0 eV": 0.63, "0 to 0.3 eV": 0.23, "0 to 1.5 eV": 0.58}, "shares_at_the_fermi_level_percent": {"Zr 4d": 44, "Al 3p": 23, "Co 3d": 11, "Ni 3d": 8, "Pd 4d": 4, "the rest": 10}, "states_at_the_fermi_level_per_eV_per_atom_of_its_element": {"Zr 4d": 0.52, "Co 3d": 0.41, "Ni 3d": 0.28, "Pd 4d": 0.14, "Al 3p": 0.27}}, "ground_state": {"method": "r²SCAN", "program": "our DFT code", "energy_above_hull_meV_per_atom": 0, "magnetic_order": "antiferromagnetic"}, "notes_on_the_results": {"notes": ["Within 1.5 eV of the Fermi level the density of states, per eV and atom and averaged over about 0.1 eV, is highest (0.94) at −1.45 eV. Within 1.5 eV of the Fermi level it is lowest (0.19) at +0.20 eV.", "The remaining notes are on the crystal's structure and ground state.", "In its magnetic order, a distortion shifts atoms by up to 0.02 Å, which is averaged out in the structure that is given."]}, "run_times": {"this_property": ["Our DFT code, r²SCAN single point with density of states (36 atoms, 100 k-points, 567-point k-mesh for the density of states, spin-polarised): 41 min on 16 vCPUs (AMD EPYC)."]}}